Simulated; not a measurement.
{"material": "anatase TiO₂, stress-free", "wanted": "its permittivity, soft modes and gap, as a capacitor's dielectric", "series": ["anatase MO₂, stress-free: M changes"], "method": "Plane-wave PAW DFT in VASP 6.6.1 (a patched build, r10), at 0 K and without spin, in a neutral periodic cell, Ti₈O₁₆. It has a cutoff of 600 eV, mostly the GW potentials, a correction for Pulay stress, and 8 k-points, moved a quarter of a step off Γ. The learned potential PET-MAD searched for distortions from 34 shaken starts, and PBEsol relaxed its lowest minimum. Each functional relaxed the atoms and the lattice itself, and went on downhill wherever a vibration at Γ was unstable, alone or with a strain, whose stiffness was taken from the learned potential. So only distortions with this cell's period were tried. Force constants are by central differences: along all 69 directions in PBEsol, and along the soft and polar ones (13 in r²SCAN+rVV10 and 13 in the LDA) in the others, with PBEsol's between the rest. Optical permittivities and Born charges are by perturbation theory, which VASP doesn't have for meta-GGAs. So each permittivity that is labelled r²SCAN+rVV10 has that functional's structure and forces, but PBEsol's optical part and Born charges on that structure. For fields of 1 MV/cm, the atoms are relaxed at fixed strain under the field's forces on their zero-field Born charges, with the symmetry that the field leaves. Gaps are on a finer mesh through Γ. A hybrid's is for the r²SCAN+rVV10 structure, as PBEsol's gap there plus the hybrid's change from it on a coarse mesh. The dielectric-dependent hybrid is PBE0 with its share of exact exchange set to 1 over PBEsol's mean optical permittivity there. G₀W₀'s gap is likewise PBEsol's plus its change, from PBEsol's orbitals in the primitive cell, with full-frequency screening and the basis extrapolated from cutoffs of 250 and 400 eV.", "definitions": "Permittivities are relative and at fixed strain, for one domain with classical ions at 0 K, and have no part from moving walls, hopping defects or carriers. a, b and c are the conventional axes of the ideal anatase structure, as this cell deforms them. Where it shears them, values along a, b and c are along the three perpendicular directions that lie nearest to them. A mean is a third of the trace. A numerical range is for every force constant being 0.1 eV/Å² stiffer or softer, and a permittivity is given as over a value where a direction that carries a dipole is too flat to resolve. The permittivity between two fields is the change in electric displacement over the change in field, each applied to the relaxed cell. An axis's soft mode is the lowest transverse vibration that gives at least a tenth of the ions' permittivity along it, or else the one that gives most. Where several give about a tenth, a slight change in the forces can change which that is. A negative frequency is an imaginary one. A polar distortion is one that allows a polarisation which the ions on their ideal sites wouldn't, and may be only a dopant's off-centring. Shifts are from the nearest ideal sites, less the anions' mean shift. Their polarisation has no part from the electrons, and includes that of the atoms that move around a dopant or vacancy, which isn't ferroelectricity. Space groups hold within 0.012 Å, and coordinations are Hoppe's effective ones. A cell's framework is the bonds of the cations on Ti's sites, up to 1.3 times each one's mean length. The cell counts as its phase while it keeps most of the ideal framework's bonds, gains few others, and keeps roughly its shape, so it may be tilted, distorted, or rebuilt around a dopant.", "known_errors": ["Against measurements, where the first method is judged by marks that were set beforehand. In these checks alone, a cell with any polar distortion counts as having a 1/ε of 0, since none of the measured crystals is ferroelectric.", "1/ε of rutile, anatase, SnO₂ and GeO₂ at room temperature, in r²SCAN+rVV10, PBEsol and the LDA: 7 values are off by a mean 27%, 31% and 21%, or with signs −23%, −31% and −19% (mark 20%). That misses.", "1/ε of rutile, titanates and BaZrO₃ under 50 K, in r²SCAN+rVV10, PBEsol and the LDA: 6 values are off by a mean 32%, 49% and 31%, or with signs −27%, −49% and −2.7% (mark 20%). That misses.", "1/ε between undoped oxides or their axes, in r²SCAN+rVV10, PBEsol and the LDA: 20 changes are off by 23%, 24% and 26% of their mean size (mark 50%); the sign is right in 20, 20 and 20 of 20 (mark 80%). That passes. Scored again afterwards, with each polar cell's own permittivity: 20 changes are off by 24%, 26% and 26% of their mean size; the sign is right in 20, 19 and 20 of 20.", "SrTiO₃'s permittivity between ±1 MV/cm at room temperature, from a fit that is probably extrapolated, and which of two directions in rutile a field lowers more, in r²SCAN+rVV10, PBEsol and the LDA: 1 value is off by 39%, 54% and 17%, or with signs 39%, 54% and 17% (mark 30%); the sign is right in 1, 1 and 1 of 1 (mark 100%). That misses.", "Undoped oxides' soft modes at room temperature, in r²SCAN+rVV10, PBEsol and the LDA: 11 values are off by a mean 17%, 27% and 15%, or with signs −14%, −27% and −9% (mark 15%). That misses.", "Undoped oxides' lattice constants at room temperature, in r²SCAN+rVV10, PBEsol and the LDA: 12 values are off by a mean 0.2%, 0.3% and 1.2%, or with signs −0.2%, −0.3% and −1.2% (mark 0.5%). That passes.", "Undoped oxides' optical permittivity, which for the first method is PBEsol's on its structure, in r²SCAN+rVV10, PBEsol and the LDA: 7 values are off by a mean 15%, 16% and 15%, or with signs 15%, 16% and 15% (mark 10%). That misses.", "Undoped oxides' gaps, mostly optical ones, in HSE06, the dielectric-dependent hybrid, r²SCAN+rVV10, PBEsol and the LDA: 18 values are off by a mean 8%, 6%, 29%, 42% and 40%, or with signs −2.6%, 3.0%, −29%, −42% and −40% (mark 10%); 11 changes are off by 38%, 20%, 38%, 48% and 43% of their mean size (mark 50%); the sign is right in 10, 11, 10, 9 and 10 of 11 (mark 80%). That passes.", "A ferroelectric cell's permittivity is that of one frozen domain. So a dopant or strain that makes it more polar can lower it here, and yet raise it at room temperature, by bringing the Curie point nearer. No such permittivity has a check against measurements.", "A finer k-mesh moved a soft mode's force constant by up to 0.1 eV/Å² in rutile, anatase and SrTiO₃, which is about 3% of a permittivity of 100, and 30% of one of 1,000. Equivalent axes can differ by as much. Four cases were repeated whole on finer meshes, which moved their gaps by under 1%.", "In the first 63 repeats in Quantum ESPRESSO, with other potentials, PBEsol's 1/ε differed by a median 3%. Soft crystals differed more: KTaO₃'s permittivity was about 330 here and 2,500 there, and BaO's 109 and 75.", "The learned potential slightly favours polar forms. Of the first 135 cells that were searched again from another seed, two ended lower, by 1 and 4 meV per formula unit. "], "static_permittivity_along_a_b_c": {"r²SCAN+rVV10": [57.7, 57.7, 27.7], "PBEsol": [63.1, 63.1, 29.6], "LDA": [53.2, 53.2, 27.4]}, "mean_static_permittivity": {"r²SCAN+rVV10": 47.7, "PBEsol": 51.9, "LDA": 44.6}, "optical_permittivity_along_a_b_c": {"PBEsol on the r²SCAN+rVV10 structure": [6.87, 6.87, 6.28], "PBEsol": [6.86, 6.86, 6.27], "LDA": [6.9, 6.9, 6.28]}, "along b (the most polarisable axis in PBEsol)": {"static_permittivity's_numerical_range": {"r²SCAN+rVV10": [57.0, 58.5], "PBEsol": [62.2, 64.0], "LDA": [52.6, 53.9]}, "permittivity_between_fields_of_±1_MV_per_cm": {"r²SCAN+rVV10": 57.3, "PBEsol": 62.6, "LDA": 53.1}, "polarisation_gained_in_each_field_uC_per_cm2": {"r²SCAN+rVV10": [4.98, 4.98], "PBEsol": [5.45, 5.45], "LDA": [4.61, 4.61]}, "energy_stored_in_each_field_J_per_cm3": {"r²SCAN+rVV10": [2.48, 2.48], "PBEsol": [2.73, 2.73], "LDA": [2.3, 2.3]}}, "soft_mode_along_a_b_c_per_cm": {"r²SCAN+rVV10": [239, 239, 340], "PBEsol": [225, 225, 326], "LDA": [240, 240, 347]}, "its_share_of_the_ions'_permittivity": {"r²SCAN+rVV10": [0.82, 0.82, 1.0], "PBEsol": [0.82, 0.82, 1.0], "LDA": [0.76, 0.76, 1.0]}, "the_cell's_lowest_and_highest_optical_vibration_per_cm": {"PBEsol": [69, 807]}, "gap_eV": {"r²SCAN+rVV10": 2.55, "PBEsol": 2.14, "LDA": 2.11, "HSE06": 3.69, "dielectric-dependent hybrid": 3.5, "G₀W₀": 3.91}, "dielectric-dependent_hybrid's_share_of_exact_exchange": 0.15, "space_group": {"r²SCAN+rVV10": "I4_1/amd", "PBEsol": "I4_1/amd", "LDA": "I4_1/amd"}, "a_b_c_A": {"r²SCAN+rVV10": [3.775, 3.775, 9.528], "PBEsol": [3.77, 3.77, 9.553], "LDA": [3.742, 3.742, 9.461]}, "angles_deg": {"r²SCAN+rVV10": [90.0, 90.0, 90.0], "PBEsol": [90.0, 90.0, 90.0], "LDA": [90.0, 90.0, 90.0]}, "volume_per_formula_unit_A3": {"r²SCAN+rVV10": 33.94, "PBEsol": 33.94, "LDA": 33.13}, "mean_polar_shift_of_Ti_along_a_b_c_A": {"r²SCAN+rVV10": [0.0, 0.0, 0.0], "PBEsol": [0.0, 0.0, 0.0], "LDA": [0.0, 0.0, 0.0]}, "what_explains_them_in_r²SCAN+rVV10": {"by_element": {"Ti": {"mean_bond_A": 1.945, "shortest_bond_A": 1.929, "coordination": 6.0, "largest_shift_A": 0.0, "mean_PBEsol_born_charge_along_a_b_c_e": [6.56, 6.56, 5.73]}, "O": {"largest_shift_A": 0.0, "mean_PBEsol_born_charge_along_a_b_c_e": [-3.28, -3.28, -2.86]}}, "framework's_bonds": {"ideal": 48, "lost": 0, "new": 0}, "valence_edge": {"over_the_mean_potential_at_the_oxygen_cores_eV": 122.28, "elements'_shares": {"O": 0.97}}, "conduction_edge": {"over_the_mean_potential_at_the_oxygen_cores_eV": 124.83, "elements'_shares": {"Ti": 0.98}}}, "second_code": {"method": "PBEsol in Quantum ESPRESSO 7.5, with PseudoDojo's norm-conserving potentials at 100 Ry, on VASP's PBEsol structure and k-points. It has its own optical permittivity, Born charges and forces, with the ions free only along VASP's responses to fields. A negative inverse means that this structure is unstable there.", "1000_over_each_principal_static_permittivity": {"VASP": [15.9, 15.9, 33.8], "Quantum ESPRESSO": [16.6, 16.6, 34.2]}, "mean_optical_permittivity": {"VASP": 6.66, "Quantum ESPRESSO": 6.57}, "its_pressure_less_VASP's_GPa": -0.5}, "wholly_in_r²SCAN+rVV10": {"method": "The same structure and force constants, with r²SCAN+rVV10's own optical permittivity and Born charges, from finite fields on a k-mesh of their own. In tests in PBEsol, such meshes made the optical permittivity 2 to 3% too low.", "static_permittivity_along_a_b_c": [54.8, 54.8, 26.6], "optical_permittivity_along_a_b_c": [6.13, 6.13, 5.73]}, "r²SCAN+rVV10_structure": {"cell_A": [[3.775, 3.775, 0.0], [3.775, -3.775, 0.0], [0.0, 0.0, -9.528]], "fractional_positions": {"Ti": "0.0000 0.5000 0.5000; 0.5000 0.0000 0.5000; 0.2500 0.2500 0.2500; 0.0000 0.0000 0.0000; 0.2500 0.7500 0.7500; 0.7500 0.2500 0.7500; 0.7500 0.7500 0.2500; 0.5000 0.5000 0.0000", "O": "0.0000 0.5000 0.2920; 0.0000 0.5000 0.7080; 0.0000 0.0000 0.7920; 0.5000 0.0000 0.2920; 0.2500 0.2500 0.0420; 0.2500 0.2500 0.4580; 0.5000 0.0000 0.7080; 0.0000 0.0000 0.2080; 0.2500 0.7500 0.5420; 0.2500 0.7500 0.9580; 0.5000 0.5000 0.7920; 0.7500 0.2500 0.5420; 0.7500 0.7500 0.0420; 0.7500 0.7500 0.4580; 0.7500 0.2500 0.9580; 0.5000 0.5000 0.2080"}}, "run_times": ["a search with the learned potential PET-MAD (24 atoms): 60 s on 16 vCPUs (AMD EPYC).", "PBEsol permittivity and Born charges by perturbation theory in Quantum ESPRESSO (24 atoms): 954 s on 16 vCPUs (AMD EPYC).", "PBEsol forces on displaced atoms in Quantum ESPRESSO, 3 runs (24 atoms): 357 to 368 s each on 16 vCPUs (AMD EPYC)."]}